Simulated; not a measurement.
{"formula": "RaLaCuO2(BO3)", "space_group": "P4bm", "property": "a calculation that gave no result", "of": {"calculation": "magnetocrystalline anisotropy", "settings": {"functional": "r2SCAN", "self-consistent": true}}, "method": {"name": "magnetocrystalline anisotropy, for the crystal as relaxed in r²SCAN+U (U = 3 eV on Cu)", "program": "dft"}, "notes": ["The remaining notes are on the crystal's structure and ground state.", "Nearly all the compounds of Ra from which the hull is built are copies of like elements' compounds, so a missing competing phase is likelier than usual.", "In our tests on ten oxides and oxychlorides of divalent Cu, the gap in r²SCAN with a U missed measured ones by 0.4 eV on average, and was from 1.0 too narrow to 0.4 too wide.", "r²SCAN+U can choose the wrong magnetic order, or give one to a crystal that really has none."], "structure": {"cell": {"a": 5.62, "c": 7.635}, "sites": [["Ra", "2a", 0, 0, 0], ["La", "2a", 0, 0, 0.4983], ["Cu", "2b", 0.5, 0, 0.2737], ["B", "2b", 0.5, 0, 0.7644], ["O", "2b", 0.5, 0, 0.946], ["O", "4c", 0.1524, 0.6524, 0.6774], ["O", "4c", 0.2526, 0.7526, 0.2926]], "relaxed_in": "r²SCAN+U (U = 3 eV on Cu)", "starting_structure": "a guess, made by putting other elements into another crystal's structure, with its cell estimated from like compounds, by learned potentials and a fit to DFT's volumes"}, "ground_state": {"method": "r²SCAN+U", "program": "dft", "energy_above_hull_meV_per_atom": 0, "magnetic_order": "antiferromagnetic"}, "notes_on_the_results": {"notes": ["The anisotropy is not settled, since letting the spins cant changes it by more than their canting explains, as where the runs fill the orbitals in different ways. The finest k-mesh has 64 points, with a smearing of 0.05 eV."]}, "run_times": {"this_calculation": ["r²SCAN single point with force-theorem magnetic anisotropy, stopped by an error (18 atoms, 32 k-points, spin-polarised): 65 s on 16 vCPUs (Intel Xeon).", "r²SCAN single point, 2 runs (18 atoms, spin-polarised): 1.9 min (32 k-points) and 2.4 min (64 k-points) on 4 vCPUs (Intel Xeon).", "pymatgen, Ewald sums of magnetic dipoles: 1 s on 4 vCPUs (AMD EPYC).", "r²SCAN+SOC single point, 4 runs (18 atoms, 64 k-points): 1.7 to 13 min each on 16 vCPUs, summing to 26 min.", "Together these used 7.4 vCPU-hours."]}}